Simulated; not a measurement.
{"film": "amorphous Nb₂O₅", "guest": "K", "method": "Plane-wave PAW DFT in our DFT code, at Γ, in fixed periodic cells with one added atom of the guest. Many starts were proposed by a learned potential, and r²SCAN found every structure here, with a cutoff of 330 eV, coarse grids and a held total spin. Energies are single points at those structures, with a free spin and the program's search for lower electronic states, in r²SCAN, r²SCAN+rVV10 and PBEsol at 570 eV, and in HSE06 and DD-PBE0 at 510 eV. (The cutoffs are smooth, and the program's warnings quote their upper ends, 10% higher.) Another method may prefer another site, spin or path than r²SCAN's. DD-PBE0 is PBE0 with 1/ε∞ of exact exchange, here 0.21. A full shell with a wide gap was tested for a magnetic state only in r²SCAN. There is no spin–orbit coupling, and no thermal or zero-point term. A cell's highest filled and lowest empty Kohn–Sham levels are given where they lie at the guest, shifted for its images, which can put them outside the gap.", "cells": "The film is modelled by 6 periodic cells, with no surface, which were chosen from 8 for a low energy and a wide gap. First the learned potential PET-MAD-S 1.6 quenched them from the melt at a median rate of about 60 K/ps, with springs to keep hot anions from pairing. r²SCAN, in an earlier build of our DFT code, then aged each by keeping whichever of over 100 local disturbances lowered it, and r²SCAN+rVV10 relaxed it to zero stress. This record uses 2 of them.", "check_against_measurements": "We found no measured energy of solution or charge level to check these against. Ten ions' bonds in silica, two silicate glasses and As₂Se₃ were a mean of 3.7% from those in X-ray absorption, and mostly too long, which missed our mark of 3%. The measured ions have compensating charges nearby, which these lack, and six are in a glass of another composition.", "known_errors": "Cells scatter by a median 0.14 eV, and in 10 trials another seed's first search moved the stablest energy by a mean of 0.15 eV (each about 6% of a typical one), and at worst by 0.65 eV. In cells four times as large, 9 energies at charge +1 moved by a mean of 0.02 eV (about 1%), 16 at +2 by 0.10 eV (2%), and 10 at higher charges by 0.25 eV (5%), and at worst by 0.53 eV. About a tenth of charged sites have a potential that is centred away from the guest, and can be further off. VASP's r²SCAN, at the same structures, differed from 21 energies of solution by a mean of 0.04 eV (1.5%). A search twice as hard found a site over 0.1 eV lower for 16 of 81 charges, and ended that much higher for 3. Real films have rarer and deeper sites, and other defects, than a few small cells do, and their density may differ.", "film_alone": {"atoms_in_a_cell": {"Nb": 30, "O": 75}, "density_g_per_cm3": 4.68, "r²SCAN_permittivity_at_Γ_as_a_median_of_three_cells": {"static": 28.26, "optical": 4.8}, "gap_at_Γ_eV": {"r²SCAN": 3.12, "r²SCAN+rVV10": 3.12, "PBEsol": 2.72, "HSE06": 4.12, "DD-PBE0": 4.53}}, "definitions": "An energy of solution is that of moving one atom from its own crystal (bcc K, relaxed in each semilocal method on a dense mesh), or from the vacuum, to the lowest site found in a cell. Any electrons go to or from the middle of that method's gap. A real contact sets another Fermi level, and each eV higher adds the charge × 1 eV, so a negative energy needn't mean that the metal dissolves. A charge is the whole cell's, and needn't be the guest's oxidation state. Its images are corrected by Kumagai and Oba's scheme. Charges from 0 to +1 were tried. A learned potential relaxed over 100 starts in a cell, in its voids and its bonds, and at each charge r²SCAN relaxed the lowest few and some others. The guest replaces no atom, so a slow reaction with the film could end lower. A charge has values only if r²SCAN leaves no loose electron, hole or spin in the film in at least half of the cells, though the film's own bonds may take up or give a pair of electrons. A level under 0 or over the gap lies in a band. Two of the film's atoms count as bonded up to 0.33 Å over their covalent radii's sum, unless both are Si, Ge, B or P and they share two or more N, O or C neighbours. A bond is listed as broken or made only if their distance also changes by over 0.5 Å, and a metal's contacts with metals, Si or Ge aren't listed.", "stablest_charge_at_mid-gap": {"r²SCAN": "+1", "r²SCAN+rVV10": "+1", "PBEsol": "+1", "HSE06": "+1", "DD-PBE0": "+1"}, "its_mean_energy_of_solution_eV": {"from_its_crystal": {"r²SCAN": -3.8, "r²SCAN+rVV10": -4.03, "PBEsol": -3.47}, "from_the_free_atom": {"r²SCAN": -4.65, "r²SCAN+rVV10": -4.95, "PBEsol": -4.39, "HSE06": -4.49, "DD-PBE0": -4.44}}, "references'_moments_μB": {"the_free_atom": 1.0}, "methods_agree_on": {"the_sign_from_its_crystal": true, "the_sign_from_the_free_atom": true}, "by_charge": {"+1": {"mean_from_its_crystal_eV": {"r²SCAN": -3.8, "r²SCAN+rVV10": -4.03, "PBEsol": -3.47}, "mean_from_the_free_atom_eV": {"r²SCAN": -4.65, "r²SCAN+rVV10": -4.95, "PBEsol": -4.39, "HSE06": -4.49, "DD-PBE0": -4.44}, "r²SCAN_lowest_sites": {"cell 1": {"from_its_crystal_eV": -3.95, "charge_correction_in_that_eV": 0.12, "film's_bonds_changed": {"broken": {"Nb–O": 1}}, "neighbours_Å": "O 2.65, O 2.74, O 2.74, O 2.77, O 2.80, O 2.95, O 2.98, O 3.07, O 3.12", "guest's_Bader_charge_e": 0.88, "cell's_moment_μB": 0, "atoms_within_3.6_Å_of_the_guest_xyz": "O -1.51 0.89 1.99; O -0.10 -1.71 2.14; O 0.83 -2.58 -0.41; O 0.69 1.29 -2.35; O 2.09 1.85 0.16; O 2.76 -0.62 -0.82; O -2.92 -0.54 0.26; O -2.05 1.44 -1.78; O -0.29 3.08 -0.44; Nb 1.38 2.73 -1.36; O 0.80 0.57 3.36; Nb -0.11 -3.37 1.08; Nb -0.76 -0.57 3.43; O -1.76 -3.06 0.49; Nb 2.22 -2.28 -1.66"}, "cell 2": {"from_its_crystal_eV": -3.65, "charge_correction_in_that_eV": 0.12, "film's_bonds_changed": "none", "neighbours_Å": "O 2.58, O 2.62, O 2.74, O 2.76, O 2.81, O 3.04, O 3.11, O 3.27, O 3.28", "guest's_Bader_charge_e": 0.87, "cell's_moment_μB": 0, "atoms_within_3.6_Å_of_the_guest_xyz": "O -0.18 -2.46 0.74; O -1.69 1.40 1.42; O 0.93 2.39 0.96; O -2.17 -0.40 -1.65; O 0.12 1.21 -2.53; O -2.01 -1.22 1.93; O 2.42 -1.96 0.03; O 1.44 -1.11 2.72; O -1.20 2.90 -0.96; Nb 1.39 -2.64 1.63; Nb -1.02 3.12 1.05; O 2.58 -0.24 -2.30; Nb -1.04 -0.37 -3.41"}}}}, "charges_with_no_value": {"0": "In r²SCAN an electron lies in the film, away from the guest, in most or all of the cells."}, "run_times": ["the guest's starting places, by geometry alone, 2 runs: 10 to 11 s each on 4 vCPUs (AMD EPYC).", "relaxations with a learned potential, and not DFT, 8 runs (106 atoms): 4 to 19 s each on one shared H100.", "relaxations at each charge, in r²SCAN at the searches' cutoff, in our DFT code, 2 runs (106 atoms): 487 to 491 s each on 8 vCPUs (AMD EPYC).", "single points in r²SCAN, then r²SCAN+rVV10, then PBEsol, with the search for lower states, in our DFT code, 4 runs (105 to 106 atoms): 90 to 316 s each on 8 vCPUs (AMD EPYC, Intel Xeon).", "single points in HSE06, then DD-PBE0, with the search for lower states, in our DFT code, 2 runs (105 atoms): 14 to 19 s each on one H200.", "single points in HSE06, then DD-PBE0, with the search for lower states, in our DFT code, 2 runs (106 atoms): 15 to 17 s each on one H100.", "relaxations of the film with the guest taken out, in r²SCAN at the searches' cutoff, in our DFT code, 2 runs (105 atoms): 197 to 248 s each on 4 vCPUs (Intel Xeon).", "the free atom in r²SCAN, in our DFT code (1 atoms): 40 s on 8 vCPUs (AMD EPYC).", "the free atom in r²SCAN+rVV10, in our DFT code (1 atoms): 37 s on 8 vCPUs (AMD EPYC).", "the free atom in PBEsol, in our DFT code (1 atoms): 19 s on 8 vCPUs (AMD EPYC).", "the free atom in HSE06, in our DFT code (1 atoms): 25 s on 8 vCPUs (AMD EPYC).", "the free atom in DD-PBE0, in our DFT code (1 atoms): 32 s on 8 vCPUs (AMD EPYC).", "the guest's own crystal, relaxed in r²SCAN, in our DFT code (1 atoms): 12 s on 8 vCPUs (AMD EPYC).", "the guest's own crystal, relaxed in r²SCAN+rVV10, in our DFT code (1 atoms): 15 s on 8 vCPUs (AMD EPYC).", "the guest's own crystal, relaxed in PBEsol, in our DFT code (1 atoms): 11 s on 8 vCPUs (AMD EPYC)."]}